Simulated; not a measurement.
{"formula": "Nd4O4Se3", "space_group": "Amm2", "property": "Raman spectrum", "method": {"name": "harmonic modes at Γ, from force constants, Born charges and Raman tensors by perturbation theory in r²SCAN, with Placzek's formula for a powder's areas at 532 nm and 300 K, off resonance", "program": "Our DFT code, with our own scripts for the modes, their symmetries and their areas", "known_error": "In our tests on 40 insulators, half of 110 measured Raman lines were met within 1.4%, and nine in ten within 7%; the line of largest area was the one that is measured strongest in 8 of 10 crystals (whose spectra we took from memory), and no efficiency was set against a measured one."}, "notes": ["Strongest means of largest area. Widths aren't calculated, and a narrow line may stand taller.", "Only a few kinds of bond are examined in naming a mode's motion, so it may also stretch others.", "Our tests of these vibrations against measurement had no crystal with a partly filled 4f shell in the core.", "Stability away from Γ wasn't calculated.", "The remaining notes are on the crystal's structure and ground state.", "Nd is calculated as trivalent, with its 4f electrons held in the core, so their moment and levels are left out. Its PAW file is pslibrary's, regenerated with an added f projector that was set by agreement with VASP.", "The gap in r²SCAN is typically 20 to 30% too narrow, by our tests."], "caution": "Some of these results are doubtful; see the notes after them.", "values": {"lines_allowed_by_symmetry": 30, "strongest_line_cm-1": 215, "strongest_line_percent_of_area": 76, "strongest_line_efficiency_1e-9_per_cm_per_sr": 160000, "total_efficiency_1e-9_per_cm_per_sr": 220000, "lines": [{"frequency_cm-1": 48, "symmetry": "B1", "area_percent_of_strongest": null, "kinetic_energy_and_motion": "Se 70%, Nd 26%"}, {"frequency_cm-1": 72, "symmetry": "B2", "area_percent_of_strongest": "<1", "kinetic_energy_and_motion": "Se 81%, Nd 18%"}, {"frequency_cm-1": 91, "symmetry": "A1", "area_percent_of_strongest": 22, "kinetic_energy_and_motion": "Nd 66%, Se 28%"}, {"frequency_cm-1": 93, "symmetry": "B1", "area_percent_of_strongest": "<1", "kinetic_energy_and_motion": "Nd 80%, Se 16%"}, {"frequency_cm-1": 98, "symmetry": "A2", "area_percent_of_strongest": "<1", "kinetic_energy_and_motion": "Nd 75%, Se 24%"}, {"frequency_cm-1": 100, "symmetry": "B2", "area_percent_of_strongest": "<1", "kinetic_energy_and_motion": "Se 61%, Nd 38%"}, {"frequency_cm-1": 118, "symmetry": "B1", "area_percent_of_strongest": 1, "kinetic_energy_and_motion": "Se 81%, Nd 19%"}, {"frequency_cm-1": 118, "symmetry": "B2", "area_percent_of_strongest": "<1", "kinetic_energy_and_motion": "Nd 68%, Se 31%"}, {"frequency_cm-1": 126, "symmetry": "A1", "area_percent_of_strongest": 2, "kinetic_energy_and_motion": "Se 70%, Nd 30%"}, {"frequency_cm-1": 128, "symmetry": "B2", "area_percent_of_strongest": "<1", "kinetic_energy_and_motion": "Nd 99%"}, {"frequency_cm-1": 132, "symmetry": "B1", "area_percent_of_strongest": "<1", "kinetic_energy_and_motion": "Nd 85%"}, {"frequency_cm-1": 136, "symmetry": "A2", "area_percent_of_strongest": "<1", "kinetic_energy_and_motion": "Se 76%, Nd 23%"}, {"frequency_cm-1": 138, "symmetry": "A1", "area_percent_of_strongest": 2, "kinetic_energy_and_motion": "Se 70%, Nd 29%"}, {"frequency_cm-1": 149, "symmetry": "B1", "area_percent_of_strongest": "<1", "kinetic_energy_and_motion": "Se 79%, Nd 20%"}, {"frequency_cm-1": 187, "symmetry": "A1", "area_percent_of_strongest": 1, "kinetic_energy_and_motion": "Nd 95%"}, {"frequency_cm-1": 188, "symmetry": "B1", "area_percent_of_strongest": "<1", "kinetic_energy_and_motion": "Nd 89%"}, {"frequency_cm-1": 194, "symmetry": "A1", "area_percent_of_strongest": "<1", "kinetic_energy_and_motion": "Nd 99%"}, {"frequency_cm-1": 215, "symmetry": "A1", "area_percent_of_strongest": 100, "kinetic_energy_and_motion": "Se 98%"}, {"frequency_cm-1": 322, "symmetry": "B1", "area_percent_of_strongest": "<1", "kinetic_energy_and_motion": "O 91%; stretches Nd–O"}, {"frequency_cm-1": 334, "symmetry": "A1", "area_percent_of_strongest": "<1", "kinetic_energy_and_motion": "O 98%; stretches Nd–O"}, {"frequency_cm-1": 336, "symmetry": "B2", "area_percent_of_strongest": "<1", "kinetic_energy_and_motion": "O 92%; stretches Nd–O"}, {"frequency_cm-1": 351, "symmetry": "B1", "area_percent_of_strongest": "<1", "kinetic_energy_and_motion": "O 96%; stretches Nd–O"}, {"frequency_cm-1": 355, "symmetry": "A1", "area_percent_of_strongest": "<1", "kinetic_energy_and_motion": "O 98%; stretches Nd–O"}, {"frequency_cm-1": 396, "symmetry": "A2", "area_percent_of_strongest": "<1", "kinetic_energy_and_motion": "O 98%; stretches Nd–O"}, {"frequency_cm-1": 401, "symmetry": "B2", "area_percent_of_strongest": "<1", "kinetic_energy_and_motion": "O 98%; stretches Nd–O"}, {"frequency_cm-1": 435, "symmetry": "A1", "area_percent_of_strongest": "<1", "kinetic_energy_and_motion": "O 93%; stretches Nd–O"}, {"frequency_cm-1": 457, "symmetry": "B1", "area_percent_of_strongest": "<1", "kinetic_energy_and_motion": "O 99%; stretches Nd–O"}, {"frequency_cm-1": 475, "symmetry": "B1", "area_percent_of_strongest": "<1", "kinetic_energy_and_motion": "O 97%; stretches Nd–O"}, {"frequency_cm-1": 476, "symmetry": "B2", "area_percent_of_strongest": "<1", "kinetic_energy_and_motion": "O 98%; stretches Nd–O"}, {"frequency_cm-1": 504, "symmetry": "A1", "area_percent_of_strongest": "<1", "kinetic_energy_and_motion": "O 97%; stretches Nd–O"}], "optical_modes_by_where_symmetry_allows_them": {"Raman": "3A2", "Raman and infrared": "10A1 + 10B1 + 7B2"}, "mean_electronic_permittivity": 7.3}, "structure": {"cell": {"a": 8.494, "b": 4.016, "c": 12.955}, "sites": [["Nd", "2a", 0, 0, 0], ["Nd", "2b", 0.5, 0, 0.017], ["Nd", "4c", 0.2367, 0, 0.6827], ["O", "2a", 0, 0, 0.5875], ["O", "2b", 0.5, 0, 0.6151], ["O", "4c", 0.244, 0, 0.087], ["Se", "2a", 0, 0, 0.3112], ["Se", "4c", 0.3541, 0, 0.3551]], "relaxed_in": "r²SCAN", "starting_structure": "a measured one from the Crystallography Open Database"}, "ground_state": {"method": "r²SCAN", "program": "our DFT code", "energy_above_hull_meV_per_atom": 0, "magnetic_order_without_4f_moments": "none"}, "notes_on_the_results": {"notes": ["Its lines under 50 cm⁻¹ aren't counted among the strongest, in the shares or in the efficiencies. They lie close to the laser's own line, and their areas go nearly as the inverse square of an unsure frequency. As calculated, and in percent of the strongest line above 50 cm⁻¹, the area is under 1 at 48 cm⁻¹.", "In the vibration at 215 cm⁻¹, with the largest move of an atom taken as 0.1 Å, the first-order changes of length include +0.20 Å for Se–Se (2.48 Å long) and −0.05 to +0.06 Å for Nd–Se (3.16 to 3.29 Å long, and changing most at 3.16).", "For the three strongest lines above 50 cm⁻¹, the sites with at least 15% of the kinetic energy are: Se2 (98%) in the A1 line at 215 cm⁻¹; Nd2 (28%), Nd1 (23%), Se1 (19%) and Nd3 (16%) in the A1 line at 91 cm⁻¹; Se2 (68%) and Nd3 (20%) in the A1 line at 126 cm⁻¹. An element's sites are numbered in the structure's order.", "The Raman tensors hadn't quite settled with the k-points and the real-space grids. Our DFT code bounds their error by 24% of the largest entry, and a strength goes as their square.", "With a least direct gap of only 1.73 eV in r²SCAN, the Raman strengths are rough, and in our test a gap of 1.2 eV gave ZnO the wrong strongest line. They grow fast as a gap narrows, so any error in the gap shows in them, and a laser of 2.33 eV that is near the real gap, or above it, gives other strengths, by resonance.", "Polar modes are given at their transverse frequencies, with only the Raman area that is scattered within about 15 cm⁻¹ of those. Their longitudinal and oblique waves scatter at other frequencies, up to 524 cm⁻¹, and are left out of the lines, the total and the shares."]}, "run_times": {"this_property": ["Our DFT code, r²SCAN DFPT Γ-point phonons, permittivity and Born charges with their ground state (11 atoms, 80 k-points, 2,240-point k-mesh for the field's response in a reduced basis): 13 min on 16 vCPUs (AMD EPYC).", "Our DFT code, r²SCAN DFPT Raman tensors and χ⁽²⁾ with their ground state (11 atoms, 108 k-points, 2,048-point non-uniform k-mesh for the field's response in a reduced basis): 65 min on 16 vCPUs (AMD EPYC).", "Together these used 21 vCPU-hours."]}}